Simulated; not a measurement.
{"formula": "Ba4PdCu3", "space_group": "Pmm2", "property": "relaxed structure and formation energy", "method": {"name": "r²SCAN", "program": "dft", "known_error": "On alloys and other crystals with few anions or none in our tests, it missed measured formation enthalpies by 0.05 eV per atom and volumes by 1.5% on average. Its competing phases and elements may have used any of our builds. Put on one zero, their energies agreed within 0.13 meV per atom in nine of ten, but about one magnetic run in fifty ended in another state."}, "notes": ["A learned potential took the relaxation's first steps, and DFT finished it. No distortion of lower symmetry was looked for, except any that an order of spins or orbitals brings, so the crystal may be unstable against one.", "The hull is built from a list of measured and predicted phases of these elements, in the same method. Most of those were relaxed by a learned potential and then loosely by DFT, which in a few left the potential's cell as it was.", "In our tests the cohesive energies of 22 transition metals missed by 0.4 eV per atom on average, and a compound carries its elements' errors in proportion.", "The states at the Fermi level are averaged over about 0.1 eV.", "A label such as Ba1 counts that element's sites, in the structure's order.", "The formation energy is relative to bcc Ba, fcc Pd (ferromagnetic in r²SCAN, unlike the real metal; the moments lower that metal by about 10 meV per Pd atom) and fcc Cu.", "Our list of phases has no other structure of this formula, so none was compared."], "values": {"formation_energy_eV_per_atom": -0.137, "energy_above_hull_meV_per_atom": 54, "cohesive_energy_eV_per_atom": 3.13, "band_gap_eV": 0.0, "states_at_fermi_level_per_eV_per_atom": 0.75, "unenhanced_sommerfeld_coefficient_mJ_per_K2_per_mol_of_atoms": 1.77, "density_g_per_cm3": 5.42, "volume_Å3_per_atom": 32.4, "magnetic_order": "none", "dimensions_of_bonding": 3, "is_polar": true, "nearest_neighbours_Å": {"Cu–Cu": 2.54, "Pd–Cu": 2.65, "Ba–Cu": 3.23, "Ba–Pd": 3.26}, "neighbours": {"Ba1": "6 Cu (2 at 3.23 and 4 at 3.42 Å) and 1 Pd at 3.76 Å", "Ba2": "7 Cu (2 at 3.24, 4 at 3.42 and 1 at 3.97 Å)", "Ba3": "2 Pd at 3.26 Å, 5 Cu (4 at 3.36 and 1 at 4.17 Å) and 2 Ba at 4.03 Å", "Ba4": "3 Cu (2 at 3.26 and 1 at 3.95 Å) and 4 Pd at 3.36 Å", "Pd": "2 Cu at 2.65 Å (118° apart) and 7 Ba (2 at 3.26, 4 at 3.36 and 1 at 3.76 Å)", "Cu1": "2 Pd at 2.65 Å (118° apart) and 7 Ba (2 at 3.26, 4 at 3.36 and 1 at 3.97 Å)", "Cu2 and Cu3": "2 Cu at 2.54 Å (127° apart) and 7 Ba (6 at 3.23 to 3.42 and 1 at 3.95 to 4.17 Å)"}, "lowest_mixture_of_other_formulas": [{"formula": "BaCu", "space_group": "P6_3/mmc", "share_of_atoms": 0.375, "formation_energy_eV_per_atom": -0.039, "structure_is_from": "the Materials Project"}, {"formula": "Ba2Pd", "space_group": "R3m", "share_of_atoms": 0.375, "formation_energy_eV_per_atom": -0.452, "structure_is_from": "OQMD"}, {"formula": "BaCu3", "space_group": "R-3m", "share_of_atoms": 0.25, "formation_energy_eV_per_atom": -0.028, "structure_is_from": "Alexandria"}], "energy_above_that_mixture_meV_per_atom": 54}, "structure": {"cell": {"a": 4.536, "b": 4.545, "c": 12.572}, "sites": [["Ba", "1a", 0, 0, 0], ["Ba", "1b", 0, 0.5, 0.2768], ["Ba", "1c", 0.5, 0, 0.5144], ["Ba", "1d", 0.5, 0.5, 0.7788], ["Pd", "1a", 0, 0, 0.7009], ["Cu", "1b", 0, 0.5, 0.5923], ["Cu", "1c", 0.5, 0, 0.1824], ["Cu", "1d", 0.5, 0.5, 0.0929]], "relaxed_in": "r²SCAN", "before_relaxation": {"source": "a calculated one from the Alexandria database", "space_group": "Pmm2", "cell": {"a": 4.584, "b": 4.6, "c": 12.535}, "sites": [["Ba", "1a", 0, 0, 0], ["Ba", "1b", 0, 0.5, 0.2791], ["Ba", "1c", 0.5, 0, 0.5118], ["Ba", "1d", 0.5, 0.5, 0.779], ["Pd", "1a", 0, 0, 0.7014], ["Cu", "1b", 0, 0.5, 0.5898], ["Cu", "1c", 0.5, 0, 0.1877], ["Cu", "1d", 0.5, 0.5, 0.0914]]}}, "notes_on_the_results": {"notes": ["No lower state came from starting with parallel or opposed spins."]}, "run_times": {"relaxation_and_ground_state": ["The learned potential PET-MAD, first guess at the structure, which DFT may not use (8 atoms): 9 s on 4 vCPUs (AMD EPYC).", "r²SCAN single point, 9 runs (8 atoms): from 19 s (128 k-points, light settings) to 63 s (32 k-points, spin-polarised) on 4 vCPUs (AMD EPYC), summing to 6.2 min.", "r²SCAN single point, 2 runs (16 atoms, 64 k-points, spin-polarised, light settings): 34 to 35 s each on 16 vCPUs (AMD EPYC).", "r²SCAN relaxation (8 atoms, 144 k-points, 6 steps): 23 s on 16 vCPUs (AMD EPYC).", "r²SCAN single point with band energies (8 atoms, 196 k-points, bands at 177 k-points): 18 s on 16 vCPUs (AMD EPYC).", "Together these used 55 vCPU-minutes."]}}